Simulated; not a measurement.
{"formula": "Rb4CdU3O12", "space_group": "Im-3m", "property": "orbital make-up of the electronic states", "method": {"name": "r²SCAN, with Löwdin's projections of the states", "program": "our DFT code", "known_error": "In our tests on 61 crystals, our DFT code and VASP agreed within 0.05 eV on a centre and 1 point on a share nine times in ten, but another choice of orbitals often changes a share by 10 to 60% of itself, and typically moves a centre by 0.1 eV, or by 0.3 for an early metal's d and 0.7 for a metal's p."}, "notes": ["Our DFT code projects the states on free atoms' orbitals, made orthogonal by Löwdin's method, and our own script averages over energy, so counts and shares are approximate.", "A shell's centre is the mean energy of the middle 80% of its filled states, over all its element's atoms, and its marks are the means around their 10% and 90% points. Its count includes its share of the bonds, so a formally empty shell has one too.", "What a shell has below the lowest energy that is counted, as in the 2s bands of N, O and F, is left out, so its count can be short.", "In our tests against measurement (in arXiv:1505.05245 and arXiv:2007.11150), r²SCAN put the d states of Zn and Cd 1.6 to 3.2 eV too high.", "Energies are from the valence-band top, and states are counted down to −12 eV, or −17 for Rb 4p and Cd 4d. A shell may have gaps between its marks, so its centre is a mean and needn't be a level. Weight in a distant band can pull a mark far out, and the centre too.", "In reality the 5f states of U are much changed by spin–orbit coupling and by correlation, which are left out, so their figures are only a rough guide.", "The shares of the highest filled and the lowest empty state are means over any states that are degenerate with them. Those within 0.3 eV can differ, since a flatter band nearby can outweigh that state.", "The rest of the states lies in shells that aren't named, such as most elements' outer s, or in no orbital, as between the atoms. Most metals' empty p shells aren't projected on, so their neighbours' counts and shares take in part of that weight.", "The d shell of U is wide enough to take in part of the neighbours' states, so its weight in the filled states can be too high.", "These states are calculated without spin–orbit coupling, which would split Rb 4p.", "The remaining notes are on the crystal's structure and ground state.", "Where empty 5f levels set the gap, that in r²SCAN can be far narrower than a hybrid functional's, and we haven't tested it against measurement.", "With spin–orbit coupling a gap in r²SCAN is usually too narrow, so it needn't be nearer the real one than the gap without."], "structure": {"cell": {"a": 8.643}, "sites": [["Rb", "8c", 0.25, 0.25, 0.25], ["Cd", "2a", 0, 0, 0], ["U", "6b", 0, 0.5, 0.5], ["O", "12d", 0.25, 0, 0.5], ["O", "12e", 0.2736, 0, 0]], "relaxed_in": "r²SCAN", "starting_structure": "a calculated one from the Alexandria database"}, "values": {"filled_shells": {"Rb 4p": {"electrons_per_atom": 5.9, "centre_eV": -8.87, "lower_mark_eV": -9.0, "upper_mark_eV": -8.5}, "Cd 4d": {"electrons_per_atom": 9.9, "centre_eV": -6.68, "lower_mark_eV": -6.9, "upper_mark_eV": -6.0}, "U 6d": {"electrons_per_atom": 1.7, "centre_eV": -2.98, "lower_mark_eV": -5.5, "upper_mark_eV": -1.9}, "U 5f": {"electrons_per_atom": 2.5, "centre_eV": -1.84, "lower_mark_eV": -2.8, "upper_mark_eV": -0.6}, "O 2p": {"electrons_per_atom": 4.7, "centre_eV": -1.94, "lower_mark_eV": -3.5, "upper_mark_eV": -0.5}}, "shares_within_0.3_eV_of_the_valence_band_top_percent": {"O 2p": 79, "U 5f": 11, "Cd 4d": 1, "the rest": 8}, "shares_within_0.3_eV_of_the_conduction_band_bottom_percent": {"U 5f": 99, "the rest": 1}, "shares_of_the_highest_filled_state_percent": {"O 2p": 71, "U 5f": 18, "Cd 4d": 2, "U 6d": 1, "the rest": 8}, "shares_of_the_lowest_empty_state_percent": {"U 5f": 100}}, "ground_state": {"method": "r²SCAN", "program": "our DFT code", "energy_above_hull_meV_per_atom": 0, "magnetic_order": "none"}, "notes_on_the_results": {"notes": ["The highest energy at which Rb 4p holds most of the states is −8.68 eV, and the next band begins 1.70 eV above that."]}, "run_times": {"this_property": ["Our DFT code, r²SCAN single point with density of states (20 atoms, 4×4×4 k-mesh, 9×9×9 k-mesh for the density of states): 26 s on 16 vCPUs (Intel Xeon)."]}}